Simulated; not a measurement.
{"formula": "LaNb7O12", "space_group": "P2_1/c", "property": "point defect", "of": {"defect": "O vacancy", "site": ["O", "2a", 0, 0, 0]}, "method": {"name": "r²SCAN supercell at one k-point, searched from several starting structures in PBEsol, corrected for its size, and set against HSE06's band edges", "program": "VASP 6.6.1, with our DFT code for the band edges and the permittivity, and pydefect 0.10.1 for the correction", "known_error": "Seven anion vacancies' levels were 0.6 eV from measured ones on average; formation energies were 0.5 eV off for Schottky and Frenkel pairs, nearly all in halides, and a like calculation of neutral oxygen vacancies was 0.8 eV off."}, "notes": ["Charges from +2 to −2 were calculated, in a supercell of 80 atoms whose images lie 9.2 Å apart. There, at one mean-value k-point, away from Γ, VASP relaxed 13 defect structures with PBEsol, and then, with r²SCAN, the best at each charge that the defect held. A relaxation stops, often at its first step in the second functional, once it is predicted to gain under 4 meV more in the first or 8 meV in the second, and that gain is counted. One that runs out of steps may have up to 50 meV left. The size correction (after Kumagai and Oba) uses a static permittivity of 24 to 39 by axis. Of three sites it is on the one that is lowest at a charge of 0, by 0.52 and 0.71 eV in PBEsol. Its other charges were started only there, and on another site its levels may differ. Of the 13 sites that O has, only three were calculated.", "O₂ is taken as no richer than at 1000 K and 1 bar, and all else is at 0 K."], "caution": "Some of these results are doubtful; see the notes after them.", "values": {"host_band_gap_eV": 1.21, "stable_charges": [2, 1], "further_charges_may_be_stable": true, "transition_levels": [{"charges": "+2/+1", "above_valence_band_eV": null, "below_conduction_band_eV": null}], "formation_energy_with_fermi_level_at_valence_band_top_eV": {"+2": 0.3, "+1": null}, "formation_energy_with_fermi_level_in_mid_gap_eV": 1.51, "growth_for_these_energies": {"favours_the_defect": "most", "chemical_potentials_from_elements_at_0_K_eV": {"O": -4.13}, "in_equilibrium_with": ["solid LaNb₃O₆ from our own calculations", "solid NbO from the Materials Project"]}, "opposite_growth": {"chemical_potentials_from_elements_at_0_K_eV": {"O": -3.75}, "in_equilibrium_with": ["solid LaNb₃O₆ from our own calculations", "solid NbO₂ from the Materials Project"], "adds_to_formation_energy_eV": 0.38}}, "structure": {"cell": {"a": 10.797, "b": 9.226, "c": 10.341, "beta": 104.35}, "sites": [["La", "4e", 0.3335, 0.017, 0.0508], ["Nb", "4e", -0.0001, 0.1146, 0.8398], ["Nb", "4e", 0.1489, 0.6273, 0.9613], ["Nb", "4e", 0.1553, 0.1254, 0.6176], ["Nb", "4e", 0.2799, 0.1159, 0.4075], ["Nb", "4e", 0.2824, 0.6235, 0.2324], ["Nb", "4e", 0.4118, 0.6343, 0.0319], ["Nb", "4e", 0.419, 0.1192, 0.6846], ["O", "2a", 0, 0, 0], ["O", "2c", 0, 0, 0.5], ["O", "4e", 0.0043, 0.2323, 0.6839], ["O", "4e", 0.1363, 0.741, 0.621], ["O", "4e", 0.1388, 0.5056, 0.7839], ["O", "4e", 0.1508, 0.0089, 0.7937], ["O", "4e", 0.1508, 0.236, 0.9541], ["O", "4e", 0.2809, 0.7291, 0.4208], ["O", "4e", 0.2912, 0.2313, 0.2206], ["O", "4e", 0.4139, 0.7304, 0.6873], ["O", "4e", 0.4238, 0.2491, 0.0186], ["O", "4e", 0.4292, 0.502, 0.3562], ["O", "4e", 0.4309, 0.5007, 0.8621]], "relaxed_in": "r²SCAN", "starting_structure": "a calculated one from the Materials Project"}, "ground_state": {"method": "r²SCAN", "program": "our DFT code", "energy_above_hull_meV_per_atom": 0, "magnetic_order": "none"}, "notes_on_the_results": {"notes": ["Aligned by the mean electrostatic potential, HSE06's valence-band top lies 0.33 eV below r²SCAN's, and its conduction-band bottom 0.26 eV above r²SCAN's, whose gap is 0.61 eV with the supercell's settings. Unless it is said below, a deep level stays put while those edges move, so its depth changes by that edge's shift.", "The level (+2/+1) isn't settled: at a charge of +1, its electron might trap itself in so polar a crystal, and no distortion that would trap it was calculated. It isn't known whether the defect can turn negative.", "At a charge of +2, its 2 nearest Nb (at first 1.96 Å away) move about 0.3 Å outwards.", "These further numbers aren't settled. With a calculated band mass of 3.1 free-electron masses, a hydrogen-like model would bind the electron at a charge of +1 by roughly 0.17 eV, though it doesn't hold for so tight an orbit.", "Whether a charge more negative than +1 is stable isn't known, since that turns on an energy that this method can't give.", "These numbers aren't settled, and are only for information. With the Fermi level at the valence-band top, the formation energy came out at 1.36 eV or less at a charge of +1 and 2.52 eV or less at 0. A bound isn't a run's energy, but that of the next charge with a weakly bound carrier added.", "The remaining notes are on the crystal's structure and ground state.", "At its size, the gap in r²SCAN is typically 20 to 40% too narrow, by our tests, and can be under half the real one."]}, "run_times": {"this_property": ["Our DFT code, r²SCAN single point (80 atoms, 12 k-points): 94 s on 4 vCPUs (Intel Xeon Platinum 8488C).", "Our DFT code, HSE06 single point (80 atoms, 6 k-points): 5.6 min on 32 vCPUs (AMD EPYC).", "Our DFT code, r²SCAN single point with band energies (80 atoms, 24 k-points, bands at 4 k-points): 76 s on 4 vCPUs (Intel Xeon 6975P-C).", "Our DFT code, r²SCAN DFPT Γ-point phonons, permittivity and Born charges with their ground state (80 atoms, 36 k-points, further k-points of its own for the field's response): 46 s on one H100 GPU.", "pydefect, finite-size charge corrections, 9 runs: 2 to 3 s each on 4 vCPUs (AMD EPYC), summing to 23 s.", "Its runs, timed or not, include those on the perfect crystal, and any on an element, but not those behind its hull of competing phases."]}}